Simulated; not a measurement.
{"formula": "LiOH", "space_group": "P4/nmm", "property": "relaxed structure and ground state", "method": {"name": "revPBE+D3", "program": "dft", "in_general": "The crystal is relaxed with density functional theory in a plane-wave PAW code, using revPBE+D3, with spin. That is revPBE, a GGA functional, with the D3(BJ) correction for dispersion forces. DFT starts from a learned potential's guess (PET-MAD or PET-OMat) where that lies near the starting structure, and from the starting structure too where the guess goes far. A few collinear magnetic orders are tried wherever a moment survives, and the relaxation keeps the starting symmetry unless such an order lowers it. All this is at 0 K, for perfectly ordered crystals, without zero-point energy, spin–orbit coupling or a Hubbard U."}, "values": {"volume_Å3_per_atom": 8.07, "density_g_per_cm3": 1.64, "formation_energy_eV_per_atom": -1.56, "band_gap_eV": 4.67, "least_direct_gap_eV": 4.67, "magnetic_order": "none"}, "structure": {"origin_choice": 2, "cell": {"a": 3.54, "c": 3.863}, "sites": [["Li", "2a", 0.75, 0.25, 0], ["O", "2c", 0.25, 0.25, 0.2122], ["H", "2c", 0.25, 0.25, 0.462]], "relaxed_in": "revPBE+D3", "starting_structure": "a measured one from the Crystallography Open Database", "before_relaxation": {"space_group": "P4/nmm", "origin_choice": 2, "cell": {"a": 3.546, "c": 4.334}, "sites": [["Li", "2a", 0.75, 0.25, 0], ["O", "2c", 0.25, 0.25, 0.1941], ["H", "2c", 0.25, 0.25, 0.4072]]}}, "measured": ["Measured at an unlisted temperature: a = 3.546 Å and c = 4.334 Å (Wyckoff, Crystal Structures, volume 1, 1963; COD 9008958). The relaxed volume is 11.2% smaller. In the measured cell, the relaxed fractional coordinates put every atom but H within 0.08 Å of its measured place, and every H within 0.24 Å. A measured place of H is often rough, above all where it was found with X-rays, which hardly see H and put it too near the atom that it is bonded to."], "notes_on_the_results": {"notes": ["Relaxed LiOH: space group P4/nmm, 6 atoms in the primitive cell, 8.07 Å³ per atom, 1.64 g/cm³", "Neighbours: Li has 4 O at 1.95 Å [LiO₄, with angles of 100 and 130°]. O has 1 H at 0.96 Å and 4 Li at 1.95 Å. H has 1 O at 0.96 Å, and faces 4 O at 2.80 Å (O–H···O 117°, beyond van der Waals contact). The shortest Li–Li distance is 2.50 Å.", "The strongest bonds, judged by their lengths, form layers, and the shortest contact between those is H–H at 2.52 Å. Between atoms other than H it is O–O at 3.35 Å.", "Formation energy: −1.560 eV per atom, from bcc Li (space group Im-3m), O₂ molecules and H₂ molecules.", "Magnetism: no moments survive from a start with parallel spins.", "Band gap (revPBE+D3): 4.67 eV, direct, at Γ."]}, "run_times": {"this_calculation": ["revPBE+D3 single point (6 atoms, 192 k-points, spin-polarised): 3 s on 4 vCPUs (AMD EPYC).", "revPBE+D3 relaxation, 3 runs (6 atoms): from 3 s (192 k-points, 2 steps) to 4 s (192 k-points, 9 steps) on 4 vCPUs (AMD EPYC), summing to 10 s.", "revPBE+D3 single point with band energies, 2 runs (6 atoms, 192 k-points): 2 s (bands at 125 k-points) and 2 s (bands at 3 k-points) on 4 vCPUs (AMD EPYC).", "s-dftd3, D3 dispersion energies at several volumes (6 atoms): 1 s on 4 vCPUs (AMD EPYC).", "Together these used 72 vCPU-seconds."]}}